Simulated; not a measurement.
{"formula": "C13H11CuN3O6", "space_group": "P-1", "property": "electric field gradients and quadrupole couplings", "method": {"name": "r²SCAN+rVV10", "program": "dft", "known_error": "In our tests on 74 crystals, none a known magnet or with a U, 83 quadrupole couplings lay typically 10% from the measured ones, but small ones can be far off, and in four salts with nearly degenerate d orbitals Fe's Mössbauer splittings were mostly 1.6 to 3 times too large."}, "notes": ["The gradients are for atoms at rest. Vzz is the tensor's principal value of largest size. A coupling is the size of eQVzz/h, for the isotope's tabulated quadrupole moment Q (Stone, IAEA, INDC(NDS)-0833, 2021). A site's number counts its element's sites in the structure's order.", "The gradients are those of the magnetic state, whose order, uneven filling of the orbitals or slight distortion can give a site a gradient or an asymmetry that the structure's symmetry forbids. Where it makes a site's atoms differ, the largest is given. An NQR line leaves out the hyperfine field of that order, which would split it.", "Our tests had no ²H, and no ¹⁴N in a molecule. Where water or a CH₃, NH₃ or NH₄ group turns, a measured coupling is an average, and can be far smaller.", "The remaining notes are on the crystal's structure and ground state.", "r²SCAN binds monovalent Cu in oxides too weakly against divalent Cu and the metal, by about 0.1 eV for each Cu atom in our test against measurement. So it makes Cu₂O unstable against CuO and Cu, though the real one is stable.", "Without a U, the gap in r²SCAN+rVV10 of a compound with moments on an open d shell can be several times too narrow.", "r²SCAN+rVV10 can choose the wrong magnetic order, or give one to a crystal that really has none."], "caution": "Some of these results are doubtful; see the notes after them.", "values": {"sites": {"Cu": {"Vzz_1e21_V_per_m2": -11.1, "asymmetry": 0.43, "Vzz_axis": "at 85° to its shortest bond (to N)", "isotope": "63Cu", "quadrupole_coupling_size_MHz": 58.9, "highest_NQR_line_MHz": 30.3}, "C1": {"Vzz_1e21_V_per_m2": 3.38, "asymmetry": 0.08}, "C2": {"Vzz_1e21_V_per_m2": 2.35, "asymmetry": 0.98}, "C3": {"Vzz_1e21_V_per_m2": 3.1, "asymmetry": 0.9}, "C4": {"Vzz_1e21_V_per_m2": 4.02, "asymmetry": 0.19}, "C5": {"Vzz_1e21_V_per_m2": 2.41, "asymmetry": 0.9}, "C6": {"Vzz_1e21_V_per_m2": 2.81, "asymmetry": 0.08}, "C7": {"Vzz_1e21_V_per_m2": 3.38, "asymmetry": 0.46}, "C8": {"Vzz_1e21_V_per_m2": 3.35, "asymmetry": 0.34}, "C9": {"Vzz_1e21_V_per_m2": 2.93, "asymmetry": 0.95}, "C10": {"Vzz_1e21_V_per_m2": 3.56, "asymmetry": 0.18}, "C11": {"Vzz_1e21_V_per_m2": 3.6, "asymmetry": 0.19}, "C12": {"Vzz_1e21_V_per_m2": 2.82, "asymmetry": 0.07}, "C13": {"Vzz_1e21_V_per_m2": 2.41, "asymmetry": 0.45}, "O1": {"Vzz_1e21_V_per_m2": 10.5, "asymmetry": 0.64, "isotope": "17O", "quadrupole_coupling_size_MHz": 6.5, "highest_NQR_line_MHz": 1.83}, "O2": {"Vzz_1e21_V_per_m2": 10.2, "asymmetry": 0.81, "isotope": "17O", "quadrupole_coupling_size_MHz": 6.3, "highest_NQR_line_MHz": 1.72}, "O3": {"Vzz_1e21_V_per_m2": 19.5, "asymmetry": 0.53, "isotope": "17O", "quadrupole_coupling_size_MHz": 12.1, "highest_NQR_line_MHz": 3.45}, "O4": {"Vzz_1e21_V_per_m2": -12.3, "asymmetry": 0.91, "isotope": "17O", "quadrupole_coupling_size_MHz": 7.58, "highest_NQR_line_MHz": 2.04}, "O5": {"Vzz_1e21_V_per_m2": -13.3, "asymmetry": 0.35, "isotope": "17O", "quadrupole_coupling_size_MHz": 8.25, "highest_NQR_line_MHz": 2.42}, "O6": {"Vzz_1e21_V_per_m2": -13.4, "asymmetry": 0.28, "isotope": "17O", "quadrupole_coupling_size_MHz": 8.31, "highest_NQR_line_MHz": 2.45}, "N1": {"Vzz_1e21_V_per_m2": -5.95, "asymmetry": 0.2, "isotope": "14N", "quadrupole_coupling_size_MHz": 2.94, "highest_NQR_line_MHz": 2.35}, "N2": {"Vzz_1e21_V_per_m2": -5.19, "asymmetry": 0.03, "isotope": "14N", "quadrupole_coupling_size_MHz": 2.56, "highest_NQR_line_MHz": 1.94}, "N3": {"Vzz_1e21_V_per_m2": -12.3, "asymmetry": 0.36, "isotope": "14N", "quadrupole_coupling_size_MHz": 6.07, "highest_NQR_line_MHz": 5.1}, "H1": {"Vzz_1e21_V_per_m2": 2.85, "asymmetry": 0.05, "isotope": "2H", "quadrupole_coupling_size_MHz": 0.197, "highest_NQR_line_MHz": 0.15}, "H2": {"Vzz_1e21_V_per_m2": 2.9, "asymmetry": 0.08, "isotope": "2H", "quadrupole_coupling_size_MHz": 0.2, "highest_NQR_line_MHz": 0.154}, "H3": {"Vzz_1e21_V_per_m2": 2.92, "asymmetry": 0.04, "isotope": "2H", "quadrupole_coupling_size_MHz": 0.202, "highest_NQR_line_MHz": 0.153}, "H4": {"Vzz_1e21_V_per_m2": 2.72, "asymmetry": 0.06, "isotope": "2H", "quadrupole_coupling_size_MHz": 0.188, "highest_NQR_line_MHz": 0.144}, "H5": {"Vzz_1e21_V_per_m2": 2.92, "asymmetry": 0.2, "isotope": "2H", "quadrupole_coupling_size_MHz": 0.202, "highest_NQR_line_MHz": 0.162}, "H6": {"Vzz_1e21_V_per_m2": 2.82, "asymmetry": 0.06, "isotope": "2H", "quadrupole_coupling_size_MHz": 0.195, "highest_NQR_line_MHz": 0.149}, "H7": {"Vzz_1e21_V_per_m2": 3.53, "asymmetry": 0.11, "isotope": "2H", "quadrupole_coupling_size_MHz": 0.244, "highest_NQR_line_MHz": 0.189}, "H8": {"Vzz_1e21_V_per_m2": 2.8, "asymmetry": 0.06, "isotope": "2H", "quadrupole_coupling_size_MHz": 0.193, "highest_NQR_line_MHz": 0.148}, "H9": {"Vzz_1e21_V_per_m2": 2.78, "asymmetry": 0.04, "isotope": "2H", "quadrupole_coupling_size_MHz": 0.192, "highest_NQR_line_MHz": 0.146}, "H10": {"Vzz_1e21_V_per_m2": 2.56, "asymmetry": 0.07, "isotope": "2H", "quadrupole_coupling_size_MHz": 0.177, "highest_NQR_line_MHz": 0.136}, "H11": {"Vzz_1e21_V_per_m2": 3.57, "asymmetry": 0.1, "isotope": "2H", "quadrupole_coupling_size_MHz": 0.247, "highest_NQR_line_MHz": 0.191}}}, "structure": {"cell": {"a": 6.682, "b": 7.038, "c": 14.858, "alpha": 75.37, "beta": 87.21, "gamma": 68.87}, "sites": [["Cu", "2i", 0.1018, 0.4321, 0.2312], ["C", "2i", -0.0017, 0.1841, 0.5932], ["C", "2i", 0.0781, 0.7053, 0.3396], ["C", "2i", 0.1492, 0.1571, 0.1151], ["C", "2i", 0.1746, 0.2097, 0.5446], ["C", "2i", 0.1798, 0.4529, 0.6301], ["C", "2i", 0.1932, 0.0784, 0.0375], ["C", "2i", 0.2498, 0.6087, 0.661], ["C", "2i", 0.2622, 0.709, 0.2776], ["C", "2i", 0.2597, 0.4337, 0.0469], ["C", "2i", 0.2659, 0.3472, 0.5618], ["C", "2i", 0.2692, 0.1862, 0.9595], ["C", "2i", 0.3042, 0.3671, 0.9659], ["C", "2i", 0.3122, 0.1206, 0.8733], ["O", "2i", 0.1564, 0.6624, 0.734], ["O", "2i", 0.2861, 0.6069, 0.2148], ["O", "2i", 0.3162, 0.9303, 0.7769], ["O", "2i", 0.3151, 0.1645, 0.3407], ["O", "2i", 0.3771, 0.806, 0.2882], ["O", "2i", 0.3825, 0.6762, 0.6177], ["N", "2i", 0.0159, 0.4206, 0.6769], ["N", "2i", 0.1808, 0.3318, 0.1204], ["N", "2i", 0.2653, 0.9652, 0.8631], ["H", "2i", 0.0779, 0.9198, 0.4193], ["H", "2i", 0.0852, 0.081, 0.1756], ["H", "2i", 0.1672, 0.9353, 0.0378], ["H", "2i", 0.2398, 0.1258, 0.4916], ["H", "2i", 0.2614, 0.8202, 0.7712], ["H", "2i", 0.2842, 0.5728, 0.0544], ["H", "2i", 0.3626, 0.0323, 0.3218], ["H", "2i", 0.3626, 0.4561, 0.9071], ["H", "2i", 0.4011, 0.3703, 0.5236], ["H", "2i", 0.3866, 0.2033, 0.8179], ["H", "2i", 0.4429, 0.197, 0.3479]], "relaxed_in": "r²SCAN+rVV10", "starting_structure": "a measured one from the Crystallography Open Database"}, "ground_state": {"method": "r²SCAN+rVV10", "program": "dft", "energy_above_hull_meV_per_atom": 256, "magnetic_order": "ferromagnetic", "kind_of_order_is_decided_in_this_method": false}, "notes_on_the_results": {"notes": ["By Löwdin's projections, Cu's d orbitals hold 9.30 electrons, and dxy + dx²−y² − (dxz + dyz)/2 − dz² is −0.55, with z along the axis of Vzz. These counts move charge from anions to cations, so they compare only between sites with like neighbours, and to about 0.03 electron. A positive imbalance makes Vzz more positive, but uneven p orbitals, which aren't counted, often outweigh it.", "Where the asymmetry is near 1, Vzz's sign and axis say little.", "The remaining notes are on the crystal's structure and ground state.", "The magnetic order is undecided, since the lowest states are too close to rank with confidence."]}, "run_times": {"this_property": ["r²SCAN+rVV10 single point with electric field gradients (68 atoms, 72 k-points, spin-polarised): 3.0 min on 16 vCPUs (Intel Xeon).", "r²SCAN+rVV10 single point (68 atoms, 72 k-points, spin-polarised): 3.9 min on 16 vCPUs (Intel Xeon).", "Together these used 1.8 vCPU-hours."]}}